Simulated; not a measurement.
{"formula": "CaCl2", "space_group": "Pnnm", "property": "electronic permittivity and Born charges", "method": {"name": "HSE06 perturbation theory, with the ions held, on the structure from r²SCAN+rVV10", "program": "dft", "known_error": "In our tests of HSE06 on 19 crystals without moments, the electronic permittivity was typically 2% from the measured one, and at worst 35% too low."}, "notes": ["The indices and the reflectance, at normal incidence, hold well below the gap and above the vibrations, and the polarisability is by Clausius and Mossotti's relation. A single permittivity is a mean over directions, and the single index and the reflectance follow from the mean electronic permittivity. The principal indices are listed lowest first, and the birefringence is their spread.", "Tensors have x along a and y in the plane of a and b, and a Born tensor is that of the atom at its site's listed position, with a row for each direction of the field.", "The structure's stability wasn't tested in HSE06.", "The remaining notes are on the crystal's structure and ground state.", "A real form can lie above another if it is made at high pressure or temperature. DFT can also misrank two forms, as r²SCAN puts rutile above anatase, and hcp Co above bcc.", "The gap of a halide in r²SCAN+rVV10 is typically 25 to 35% too narrow, by our tests."], "caution": "The crystal's structure or ground state is in some doubt; see the notes after the results.", "structure": {"cell": {"a": 6.16, "b": 6.463, "c": 4.124}, "sites": [["Ca", "2a", 0, 0, 0], ["Cl", "4g", 0.2628, 0.3402, 0]], "relaxed_in": "r²SCAN+rVV10", "starting_structure": "a measured one from the Crystallography Open Database"}, "values": {"electronic_permittivity": 2.65, "refractive_index": 1.63, "principal_refractive_indices": [1.618, 1.623, 1.639], "birefringence": 0.022, "reflectance_below_the_gap": 0.057, "electronic_polarisability_Å3_per_formula_unit": 6.94, "electronic_permittivity_tensor": [[2.62, 0, 0], [0, 2.64, 0], [0, 0, 2.69]], "born_charges_e": [{"site": "Ca", "mean": 2.35, "tensor": [[2.24, 0.22, 0], [0.07, 2.31, 0], [0, 0, 2.49]]}, {"site": "Cl", "mean": -1.17, "tensor": [[-1.12, -0.47, 0], [-0.48, -1.16, 0], [0, 0, -1.25]]}]}, "measured": ["Measured: refractive index 1.605 (hydrophilite, at 589 nm)."], "ground_state": {"method": "r²SCAN+rVV10", "program": "dft", "energy_above_hull_meV_per_atom": 10, "magnetic_order": "none"}, "notes_on_the_results": {"notes": ["The remaining notes are on the crystal's structure and ground state.", "The crystal lies 10 meV per atom above another structure of this formula, one built by analogy in space group Pbca."]}, "run_times": {"this_property": ["HSE06 single point (6 atoms, 16 k-points): 5 s on 16 vCPUs (AMD EPYC).", "HSE06 DFPT permittivity and Born charges with their ground state (6 atoms, 16 k-points, further k-points of its own for the field's response): 17 s on 16 vCPUs (AMD EPYC).", "Together these used 5.9 vCPU-minutes."]}}